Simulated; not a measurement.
{"formula": "ZnGaAlSe4", "space_group": "I-4", "property": "piezoelectric response", "method": {"name": "r²SCAN, from the Berry phases and stresses of strained cells, the Born charges and the vibrations at Γ, at 0 K", "program": "dft", "known_error": "In our tests of r²SCAN on three crystals like wurtzite, d₃₃ was 2 to 20% from the measured one, and a soft crystal's coefficients, or those whose electrons' and atoms' parts largely cancel, can be much further off."}, "notes": ["The coefficients are the independent ones of one domain, in Voigt's notation, with x along a and y in the plane of a and b. e is for a held strain, and d for a free crystal. Both change sign in the inverted crystal.", "The remaining notes are on the crystal's structure and ground state.", "The gap in r²SCAN is typically 20 to 30% too narrow, by our tests."], "caution": "Some of these results are doubtful; see the notes after them.", "values": {"largest_longitudinal_e_C_per_m2": 0.09, "largest_longitudinal_d_pC_per_N": 1.1, "largest_shear_d_pC_per_N": 2.4, "size_of_hydrostatic_d_pC_per_N": 0.0, "largest_longitudinal_g_mV_m_per_N": 14.2, "largest_thickness_coupling_k2_percent": 0.1, "largest_shear_thickness_coupling_k2_percent": 0.2, "largest_clamped_film_e31f_C_per_m2": 0.09, "largest_harvesting_figure_GPa": 0.09, "e_C_per_m2": {"e14": 0.07, "e15": 0.01, "e31": 0.01, "e36": 0.09}, "d_pC_per_N": {"d14": 1.7, "d15": 0.3, "d31": 0.2, "d36": 2.4}, "elastic_constants_GPa": {"C11": 65.1, "C12": 30.5, "C13": 34.8, "C33": 70.8, "C44": 38.2, "C66": 36.9, "C16": 0.9}}, "structure": {"cell": {"a": 5.566, "c": 10.94}, "sites": [["Zn", "2a", 0, 0, 0], ["Ga", "2c", 0, 0.5, 0.25], ["Al", "2b", 0, 0, 0.5], ["Se", "8g", 0.2362, 0.2539, 0.6309]], "relaxed_in": "r²SCAN", "starting_structure": "a calculated one from the Open Quantum Materials Database"}, "ground_state": {"method": "r²SCAN", "program": "dft", "energy_above_hull_meV_per_atom": 1, "magnetic_order": "none"}, "notes_on_the_results": {"notes": ["The longitudinal e is largest in size along (x, y, z) = (0.61, 0.54, 0.58), at +0.09 C/m². Of that, −0.61 comes from the electrons with the atoms held, and +0.70 from the atoms' shifts.", "A plate's most nearly longitudinal thickness vibration has a coupling k² of up to 0.1%, with the plate's normal along (x, y, z) = (0.63, 0.54, 0.56). Along it, the static permittivity with the cell held is 9.0, and the stiffness against stretching is 95 GPa. A shear thickness vibration's k² is up to 0.2%, with the normal along (x, y, z) = (0.05, 0.71, 0.70). Its motion is along (x, y, z) = (1.00, −0.05, −0.03), with an e of 0.08 C/m² in size and a stiffness at zero field of 37.5 GPa. The static permittivity along that normal is 9.1.", "In a film that its substrate holds in the plane, the transverse coefficient e₃₁,f, which is the charge on its faces for a stretch in the plane, is up to 0.09 C/m² in size, with the film's normal along c. With that normal, e₃₁,f is −0.09 C/m² for a stretch along (x, y, z) = (−0.67, 0.74, 0.00), against +0.09 for one across that. Of the −0.09, +0.55 comes from the electrons with the atoms held, and −0.64 from the atoms' shifts, to which the vibration at 230 cm⁻¹ (50% Ga and 49% Se, by kinetic energy) gives −0.32. The harvesting figure e₃₁,f²/ε is up to 0.09 GPa, with the normal along c, where the film's relative permittivity is 9.4.", "In size, the largest longitudinal d is 1.1 pC/N, along (x, y, z) = (0.62, 0.53, 0.58). The largest voltage coefficient g of a plate with electrodes on its faces, which is d over the free crystal's permittivity, both along its normal, is 14.2 mV m/N, along (x, y, z) = (0.63, 0.53, 0.57). The largest shear coefficient of any cut is 2.4 pC/N in size, with the field along c, and the shear in the plane normal to the field. The crystal isn't polar, so an equal pressure on all sides gives no polarisation.", "No total e here reaches 0.1 C/m², and two programs' values can differ by 0.02 C/m², so e and the figures that follow from it are rough."]}, "run_times": {"this_property": ["r²SCAN DFPT Γ-point phonons, permittivity and Born charges with their ground state (7 atoms, 5×5×5 k-mesh, further k-points of its own for the field's response): 26 s on 16 vCPUs (AMD EPYC).", "r²SCAN single point with Berry-phase polarisation, 5 runs (7 atoms, 5×5×5 k-mesh): 17 to 37 s each on 4 vCPUs, summing to 2.2 min.", "Together these used 16 vCPU-minutes."]}}